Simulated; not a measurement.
{"title": "Dissociative adsorption, on bare Co(0001): CoCp₂ dissociates at its bond to Cp", "sort": "dissociative adsorption", "process": "Steps of this sort occur in chemical vapour and atomic layer deposition. These molecules and this surface are one of many combinations that were calculated for comparison, and need not be a working process.", "equation": "CoCp₂ → Co(C₅H₅)* + C₅H₅*", "notation": "A star marks what is bound to the surface. Cp is cyclopentadienyl.", "surface": "bare Co(0001)", "molecules": ["CoCp₂, bis(cyclopentadienyl)cobalt"], "series": [{"series": "on several surfaces: CoCp₂ dissociates at its bond to Cp", "what_changes": "the surface", "here": "bare Co(0001)"}, {"series": "on bare Co(0001): M(C₅H₅)₂ dissociates at its bond to Cp", "what_changes": "the central atom M", "here": "Co"}], "method": {"slab": "The slab was cut from the bulk crystal, with 4 atomic layers. The lowest 2 are held at the bulk's places. The cell has r²SCAN+rVV10's own lattice constants. For this record DFT relaxed all but the 32 held atoms of the slab's 64 (Co₆₄), in a periodic cell of 9.85 by 9.85 Å at 120° (0.84 nm²) that is 25 Å high.", "dft": "Plane-wave PAW DFT in our DFT code, with a cutoff of 510 eV (around which the plane waves fade out), a 3×3 mesh of k-points shifted from Γ by 0.5 and 0.5 of a step, Gaussian smearing of 0.2 eV and a dipole correction. Each gas is one molecule in a box, at the same cutoff. Structures were converged on r²SCAN+rVV10's own forces, to 0.03 eV/Å unless a doubt says otherwise, by our optimiser, in which a learned potential only chooses the next point. Each energy is then a single point with a search for lower electronic states, magnetic ones included. That search keeps the metal's magnetic order.", "search": "Paths were searched with the potential PET-OMat (PET-OMat-S 1.0, learned from PBE with spin), with D3(BJ) added. From 4 choices of reacting atoms it relaxed 211 poses with the bonds half made, tried to climb from 28 of them to saddles, and drove the bonds from 20 other starts, and found 6 paths, repeats included. The choices were of these sorts: over one Co atom; with the molecule's Co brought to a Co atom bonded to nine Co, and its C to a Co atom bonded to nine Co. A second learned potential made 134 further searches for saddles and relaxed 200 poses of the adsorbed gas. The path that is given began as the second potential's proposal. 4 of the lowest paths were then tried in DFT. The record gives one that runs downhill from the gas if there is one, and otherwise the lowest, preferring those without side reactions. Each saddle has a negative curvature in DFT, and was followed down on both sides. A lower path, or another reaction altogether, may exist. Any barrier between the gas and the path's start wasn't searched for in DFT.", "zero_point_terms": "They are harmonic, from the vibrations of 13 atoms at and around the reacting bonds, with all the others held. Each is for r²SCAN+rVV10's own states, and needn't suit a method whose value is between others. None is given for a value whose free molecule isn't wholly among those atoms.", "warnings": "The optimiser's points go through the program's interface for dynamics, which can warn of a trajectory's energy whenever the search jumps to an unrelated structure. A real change of electronic state at a given structure shows against its single point, and is then listed as a doubt."}, "known_errors": ["This sort of step missed our check against measurements. Against 10 barriers from the gas to the dissociation of H₂, CH₄ and NH₃ on elemental metals, derived from experiments, r²SCAN+rVV10 was off by 0.34 eV on average (55% of their mean size), and too low in 9. Of 24 differences over 0.3 eV between those cases, r²SCAN+rVV10 had the right sign in 24, and was off by 0.26 eV (35%) on average. Most of the references are for a rigid face, where ours relaxes. That of H₂ on Ru is on the way in from the gas, where ours is a later saddle. No precursor was checked.", "In 97 random steps of this kind, searched with one potential, a second search with twice the tries found a path more than 0.1 eV lower, or one with no barrier, in 16, where barriers averaged 0.9 eV. Three slower ones hadn't ended, and neither search can find a mechanism that wasn't among its routes.", "On our structures, mostly of non-metals, VASP's single points repeated 133 of r²SCAN+rVV10's barriers to 0.008 eV on average (1% of their mean size), and 159 reaction energies to 0.012 eV (1%). A finer k-mesh moved such values by under 0.01 eV on average (under 1%), and by 0.17 eV at most.", "Energies are electronic ones, extrapolated to no smearing, with no zero-point, thermal or entropy terms and no spin–orbit coupling. They hold for this slab and coverage, and the slab's size wasn't varied for this case."], "doubts": ["Some of these results are doubtful; see the notes after them."], "reacting_bonds": {"site_and_mechanism": "with the molecule's Co brought to a Co atom bonded to nine Co, and its C to a Co atom bonded to nine Co", "bonds_to_break": ["Co65–C66", "Co65–C67", "Co65–C68", "Co65–C69", "Co65–C70"], "pairs_that_the_search_drew_together": ["Co65–Co52", "C66–Co64"]}, "outcome": "One saddle was found on the path.", "values": [{"quantity": "barrier, for a part of the step", "definition": "The energy of the saddle less that of the path's start.", "eV": {"r²SCAN+rVV10": 0.29, "rev-vdW-DF2": 0.33, "RPBE": 0.29}, "agreement": "The slab's 2 methods with dispersion span 0.04 eV, or 14% of r²SCAN+rVV10's value.", "zero_point_term_to_add_eV": {"r²SCAN+rVV10": -0.04}}, {"quantity": "saddle's energy from the gas, for a part of the step", "definition": "The energy of the saddle less that of the reactants apart. It's negative where the saddle lies below the gas's level.", "eV": {"r²SCAN+rVV10": -0.94, "rev-vdW-DF2": -0.59, "RPBE": 1.06}, "agreement": "The slab's 2 methods with dispersion agree on the sign, and span 0.35 eV, or 37% of r²SCAN+rVV10's value. RPBE, without dispersion, has the opposite sign to r²SCAN+rVV10."}, {"quantity": "reverse barrier, for a part of the step", "definition": "The energy of the saddle less that of the path's end.", "eV": {"r²SCAN+rVV10": 2.01, "rev-vdW-DF2": 1.88, "RPBE": 1.34}, "agreement": "The slab's 2 methods with dispersion span 0.13 eV, or 6% of r²SCAN+rVV10's value.", "zero_point_term_to_add_eV": {"r²SCAN+rVV10": 0.01}}, {"quantity": "largest rise", "definition": "Each method's own largest rise from one state to a later one, between the reactants and the products, among the states that it calculated. In r²SCAN+rVV10 it's from the path's start to the saddle.", "eV": {"r²SCAN+rVV10": 0.29, "rev-vdW-DF2": 0.33, "RPBE": 1.06}, "agreement": "The slab's 2 methods with dispersion span 0.04 eV, or 14% of r²SCAN+rVV10's value.", "zero_point_term_to_add_eV": {"r²SCAN+rVV10": -0.04}}, {"quantity": "adsorption energy", "definition": "The energy of the path's start less that of the reactants apart. It's negative where the gas binds, before it reacts. In that state a ligand has slipped on its centre (Co65–C77, Co65–C78, Co65–C79 and Co65–C80 parted). Only places near the reacting sites were searched.", "eV": {"r²SCAN+rVV10": -1.24, "rev-vdW-DF2": -0.92, "RPBE": 0.77}, "agreement": "The slab's 2 methods with dispersion agree on the sign, and span 0.32 eV, or 26% of r²SCAN+rVV10's value. RPBE, without dispersion, has the opposite sign to r²SCAN+rVV10."}, {"quantity": "reaction energy", "definition": "The energy of the path's end less that of the reactants apart. It's negative where the step releases energy. The product is the minimum in which this path ends, and may not be the lowest.", "eV": {"r²SCAN+rVV10": -2.95, "rev-vdW-DF2": -2.47, "RPBE": -0.28}, "agreement": "The slab's 2 methods with dispersion agree on the sign, and span 0.48 eV, or 16% of r²SCAN+rVV10's value. RPBE, without dispersion, has the same sign as r²SCAN+rVV10."}, {"quantity": "reaction energy to the lowest product found", "definition": "The same equation's energy, to the lowest product of a separate search over sites and conformers, which a learned potential proposed and DFT relaxed. No path to that product was calculated. This case's series take this value. Its route or site, before it relaxed: over one Co atom. In it Co65 is bonded to C68, C67, C69, C70, C66, Co55, Co59 and Co60; C76 is bonded to H81, C80, C77, Co49 and Co52; C77 is bonded to H82, C76, C78 and Co52; C78 is bonded to H83, C79, C77 and Co53; C79 is bonded to H84, C78, C80 and Co53; C80 is bonded to H85, C76, C79 and Co49.", "eV": {"r²SCAN+rVV10": -3.0, "rev-vdW-DF2": -2.77, "RPBE": -0.66}, "agreement": "The slab's 2 methods with dispersion agree on the sign, and span 0.23 eV, or 8% of r²SCAN+rVV10's value. RPBE, without dispersion, has the same sign as r²SCAN+rVV10."}], "notes": ["Where two minima follow each other on the path, the saddle between them wasn't located. They can differ in conformation or in bonding.", "No rate is given, since the barrier or the vibrations that were calculated don't support one."], "states": {"about": "All of these are r²SCAN+rVV10's, unless a key names another method. An atom's number is its place in the cell, and a bonded neighbour is any atom within about 1.3 times the sum of the covalent radii, which at a saddle can be a mere contact. Energies count from the surface before the step, with any arriving gas far away. An imaginary wavenumber is from DFT's curvature along a direction that the optimiser's model gave, so its size is a lower limit. Stiff vibrations are the harmonic ones above 1300 cm⁻¹, of the atoms around the reacting bonds alone. Atoms' moments are Hirshfeld's. Where a molecule has no bound empty level, its LUMO is a state of its box. A d band's centre is taken from 10 eV below the Fermi level to 5 eV above. The dipole is the whole cell's, and is positive where its positive end is on top.", "in_order": [{"state": "the surface before the step", "is": "a minimum", "bonded_neighbours_Å": {"Co52": "9 Co at 2.39 to 2.46", "Co64": "9 Co at 2.39 to 2.46"}, "bader_charges_e": {"Co52": -0.02, "Co64": -0.02}, "moments_muB": {"cell": 114.57, "Co52": 1.8, "Co64": 1.8}, "work_function_eV": 5.11, "d_band_centres_from_the_fermi_level_eV": {"Co52": -1.72, "Co64": -1.72}, "cell's_moment_by_method_muB": {"r²SCAN+rVV10": 114.6, "rev-vdW-DF2": 106.6, "RPBE": 107.5}, "dipole_e_Å": 0.02}, {"state": "the arriving gas", "is": "a molecule of CoC₁₀H₁₀", "lengths_Å": {"Co65–C66": 2.12, "Co65–C67": 2.06, "Co65–C68": 2.12, "Co65–C69": 2.09, "Co65–C70": 2.07}, "bonded_neighbours_Å": {"Co65": "10 C at 2.06 to 2.12", "C66": "H71 1.08, C70 1.41, C67 1.43, Co65 2.12", "C67": "H72 1.08, C66 1.43, C68 1.43, Co65 2.06", "C68": "H73 1.08, C69 1.41, C67 1.43, Co65 2.12", "C69": "H74 1.08, C68 1.41, C70 1.44, Co65 2.09", "C70": "H75 1.08, C66 1.41, C69 1.44, Co65 2.07"}, "bader_charges_e": {"Co65": 0.79, "C66": -0.1, "C67": -0.14, "C68": -0.1, "C69": -0.12, "C70": -0.13}, "moments_muB": {"molecule": 1.0, "Co65": 0.81}, "homo_lumo_gap_eV": {"r²SCAN+rVV10": 0.87}}, {"state": "the path's start", "is": "a minimum", "energy_eV": -1.24, "lengths_Å": {"Co65–C66": 2.2, "Co65–C67": 2.2, "Co65–C68": 2.2, "Co65–C69": 2.2, "Co65–C70": 2.18, "Co65–Co52": 2.4, "C66–Co64": 3.62}, "bonded_neighbours_Å": {"Co52": "10 Co at 2.40 to 2.56", "Co64": "9 Co at 2.37 to 2.48", "Co65": "C76 2.04, C70 2.18, C68 2.20, C67 2.20, C69 2.20, C66 2.20, Co52 2.40, Co51 2.40, Co56 2.43", "C66": "H71 1.08, C67 1.41, C70 1.43, Co65 2.20", "C67": "H72 1.08, C66 1.41, C68 1.43, Co65 2.20", "C68": "H73 1.08, C69 1.41, C67 1.43, Co65 2.20", "C69": "H74 1.08, C68 1.41, C70 1.43, Co65 2.20", "C70": "H75 1.10, C66 1.43, C69 1.43, Co65 2.18"}, "bader_charges_e": {"Co52": -0.01, "Co64": -0.02, "Co65": 0.53, "C66": -0.11, "C67": -0.1, "C68": -0.1, "C69": -0.12, "C70": -0.19, "sum over the atoms from the gas": -0.28}, "moments_muB": {"cell": 116.82, "Co52": 1.83, "Co64": 1.82, "Co65": 1.69, "C66": 0.02, "C67": 0.02, "C68": 0.02, "C69": 0.02, "C70": 0.01}, "work_function_eV": 4.06, "dipole_e_Å": 0.51, "other_bonds_since_the_reactants": "Co51–Co65, Co56–Co65, Co56–C76 and Co56–H81 formed, and Co65–C77, Co65–C78, Co65–C79 and Co65–C80 parted"}, {"state": "the saddle", "is": "a saddle", "energy_eV": -0.94, "lengths_Å": {"Co65–C66": 2.57, "Co65–C67": 2.2, "Co65–C68": 2.15, "Co65–C69": 2.46, "Co65–C70": 2.73, "Co65–Co52": 2.33, "C66–Co64": 3.14}, "imaginary_wavenumber_per_cm": 88, "bonded_neighbours_Å": {"Co52": "10 Co at 2.33 to 2.56", "Co64": "9 Co at 2.37 to 2.48", "Co65": "C76 2.09, C68 2.15, C67 2.20, Co52 2.33, Co51 2.37, Co56 2.45", "C66": "H71 1.08, C67 1.41, C70 1.43", "C67": "H72 1.08, C66 1.41, C68 1.44, Co65 2.20", "C68": "H73 1.08, C69 1.41, C67 1.44, Co65 2.15", "C69": "H74 1.08, C68 1.41, C70 1.44", "C70": "H75 1.09, C66 1.43, C69 1.44, Co63 2.27"}, "bader_charges_e": {"Co52": -0.06, "Co64": 0.01, "Co65": 0.57, "C66": -0.1, "C67": -0.14, "C68": -0.15, "C69": -0.1, "C70": -0.19, "sum over the atoms from the gas": -0.29}, "moments_muB": {"cell": 117.26, "Co52": 1.81, "Co64": 1.83, "Co65": 2.04, "C66": 0.06, "C67": 0.01, "C68": 0.01, "C69": 0.05, "C70": 0.02}, "work_function_eV": 4.26, "dipole_e_Å": 0.42, "other_bonds_since_the_reactants": "Co51–Co65, Co56–Co65, Co56–C76, Co56–H81 and Co63–C70 formed, and Co65–C77, Co65–C78, Co65–C79 and Co65–C80 parted"}, {"state": "intermediate 1", "is": "a minimum", "energy_eV": -1.35, "lengths_Å": {"Co65–C66": 3.6, "Co65–C67": 2.84, "Co65–C68": 2.09, "Co65–C69": 2.61, "Co65–C70": 3.51, "Co65–Co52": 2.3, "C66–Co64": 2.96}, "bonded_neighbours_Å": {"Co52": "10 Co at 2.30 to 2.56", "Co64": "9 Co at 2.37 to 2.54", "Co65": "C76 2.07, C68 2.09, Co52 2.30, Co51 2.37, Co56 2.58, Co63 2.70", "C66": "H71 1.10, C67 1.41, C70 1.44, Co63 2.31, Co59 2.32", "C67": "H72 1.08, C66 1.41, C68 1.43", "C68": "H73 1.09, C67 1.43, C69 1.43, Co65 2.09", "C69": "H74 1.08, C70 1.42, C68 1.43", "C70": "H75 1.10, C69 1.42, C66 1.44, Co63 2.15"}, "bader_charges_e": {"Co52": -0.08, "Co64": 0.03, "Co65": 0.52, "C66": -0.2, "C67": -0.07, "C68": -0.2, "C69": -0.11, "C70": -0.21, "sum over the atoms from the gas": -0.47}, "moments_muB": {"cell": 117.73, "Co52": 1.81, "Co64": 1.85, "Co65": 2.07, "C66": 0.01, "C67": 0.09, "C68": 0.0, "C69": 0.04, "C70": 0.01}, "work_function_eV": 3.98, "dipole_e_Å": 0.55, "other_bonds_since_the_reactants": "Co51–Co65, Co56–Co65, Co56–C76, Co56–H81, Co59–C66, Co63–Co65, Co63–C66 and Co63–C70 formed, and Co65–C77, Co65–C78 and Co65–C79 parted"}, {"state": "the path's end", "is": "a minimum", "energy_eV": -2.95, "lengths_Å": {"Co65–C66": 3.83, "Co65–C67": 4.28, "Co65–C68": 4.27, "Co65–C69": 3.83, "Co65–C70": 5.16, "Co65–Co52": 4.11, "C66–Co64": 2.31}, "stiff_vibrations_per_cm": [1310, 1361, 1367, 3149, 3154, 3174, 3178, 3186], "bonded_neighbours_Å": {"Co52": "C68 2.06, C69 2.31, 9 Co at 2.41 to 2.52", "Co64": "C67 2.06, C66 2.31, 9 Co at 2.41 to 2.52", "Co65": "C77 2.21, C76 2.22, C80 2.22, C78 2.22, C79 2.22, Co56 2.30, Co60 2.30, Co55 2.34", "C66": "H71 1.08, C70 1.44, C67 1.45, Co64 2.31", "C67": "H72 1.08, C66 1.45, C68 1.45, Co64 2.06", "C68": "H73 1.08, C69 1.45, C67 1.45, Co52 2.06", "C69": "H74 1.08, C70 1.44, C68 1.45, Co52 2.31", "C70": "H75 1.08, C69 1.44, C66 1.44, Co63 2.01"}, "bader_charges_e": {"Co52": 0.12, "Co64": 0.12, "Co65": 0.34, "C66": -0.19, "C67": -0.16, "C68": -0.16, "C69": -0.2, "C70": -0.15, "sum over the atoms from the gas": -0.65}, "moments_muB": {"cell": 116.68, "Co52": 1.61, "Co64": 1.61, "Co65": 1.87, "C66": 0.0, "C67": -0.03, "C68": -0.03, "C69": 0.0, "C70": -0.04}, "work_function_eV": 4.07, "dipole_e_Å": 0.5, "other_bonds_since_the_reactants": "Co52–C68, Co52–C69, Co55–Co65, Co56–Co65, Co60–Co65, Co63–C70 and Co64–C67 formed"}]}, "structures": {"about": "Positions in Å of the reacting groups and the atoms that hold them, with the vacuum along +z. The slab is periodic in its plane, so two bonded atoms may be printed a cell apart. The minima and saddles are r²SCAN+rVV10's.", "the path's start": "Co51 -1.21 4.94 12.03; Co52 -2.49 7.15 12.03; Co55 1.24 4.96 11.98; Co56 -0.02 7.10 12.22; Co60 2.48 7.10 11.97; Co63 -3.68 4.99 12.07; Co64 -4.94 7.13 11.95; Co65 -1.45 6.28 14.01; C66 -3.33 6.52 15.14; C67 -2.25 6.63 16.03; C68 -1.53 5.40 16.02; C69 -2.16 4.52 15.12; C70 -3.27 5.21 14.56; H71 -4.08 7.27 14.93; H72 -1.99 7.51 16.60; H73 -0.63 5.19 16.59; H74 -1.87 3.50 14.90; H75 -4.09 4.74 14.00; C76 0.28 7.32 14.30; C77 0.04 8.56 15.07; C78 0.77 8.51 16.22; C79 1.51 7.28 16.26; C80 1.24 6.56 15.13; H81 1.02 7.72 13.40; H82 -0.61 9.36 14.74; H83 0.79 9.28 16.99; H84 2.17 6.98 17.06; H85 1.66 5.60 14.85", "the saddle": "Co51 -1.21 4.94 11.99; Co52 -2.48 7.16 11.96; Co55 1.24 4.96 11.97; Co56 -0.05 7.09 12.25; Co60 2.47 7.10 11.97; Co63 -3.68 4.98 12.19; Co64 -4.93 7.12 11.98; Co65 -1.63 6.24 13.92; C66 -4.03 6.23 14.85; C67 -2.93 6.53 15.68; C68 -2.13 5.34 15.81; C69 -2.73 4.34 15.02; C70 -3.93 4.86 14.44; H71 -4.85 6.89 14.63; H72 -2.75 7.47 16.18; H73 -1.25 5.24 16.42; H74 -2.38 3.32 14.94; H75 -4.79 4.24 14.18; C76 0.21 7.13 14.38; C77 -0.18 8.18 15.33; C78 0.27 7.82 16.57; C79 1.00 6.59 16.47; C80 0.98 6.16 15.17; H81 0.93 7.62 13.58; H82 -0.73 9.07 15.05; H83 0.12 8.38 17.48; H84 1.47 6.07 17.30; H85 1.45 5.27 14.77", "the path's end": "Co51 -1.20 4.98 12.04; Co52 -2.45 7.12 12.06; Co55 1.23 4.94 12.05; Co56 -0.04 7.16 12.00; Co60 2.49 7.16 12.00; Co63 -3.70 4.93 12.06; Co64 -4.95 7.12 12.07; Co65 1.23 6.49 13.80; C66 -4.86 5.84 13.99; C67 -4.42 7.22 14.05; C68 -2.97 7.22 14.05; C69 -2.54 5.83 13.98; C70 -3.70 4.98 14.07; H71 -5.86 5.52 14.28; H72 -5.01 8.03 14.47; H73 -2.38 8.02 14.47; H74 -1.55 5.50 14.27; H75 -3.71 3.99 14.50; C76 2.37 6.96 15.63; C77 1.22 7.79 15.59; C78 0.08 6.95 15.64; C79 0.52 5.61 15.71; C80 1.93 5.61 15.71; H81 3.39 7.30 15.66; H82 1.22 8.87 15.51; H83 -0.95 7.29 15.66; H84 -0.10 4.73 15.77; H85 2.56 4.74 15.77"}, "notes_on_the_results": {"doubts": ["Co65–C68 parted between intermediate 1 and the path's end, where no saddle was located, so the saddles given are those of other parts of the step.", "One of the potential's lowest adsorbed complexes reacted as DFT relaxed it, by this step or another, so there may be a way with no barrier, or a deeper well before the saddle.", "The path starts where Co65–C77, Co65–C78, Co65–C79 and Co65–C80 parted already. No path up to there was converged, so a higher saddle may come first."]}, "run_times": ["search for the step's paths with the learned potential PET-OMat and D3(BJ) (85 atoms): 3,031 s on 16 vCPUs (AMD EPYC).", "first guesses at the step's saddles with the learned potential PET-OMat and D3(BJ) (85 atoms): 256 s on 16 vCPUs (AMD EPYC).", "searches for saddles and their ends with a learned potential, and not DFT, 3 runs (85 atoms): 16 to 906 s each on one shared H100.", "turning groups about their bonds, with no energies: 2 s on 4 vCPUs (AMD EPYC).", "relaxations with a learned potential, and not DFT, 2 runs (85 atoms): 33 to 90 s each on one shared H100.", "checks of the proposed structures with the learned potential PET-OMat and D3(BJ), 2 runs (85 atoms): 17 to 149 s each on 8 vCPUs (AMD EPYC).", "r²SCAN+rVV10 relaxation in our DFT code, with the learned potential PET-OMat choosing the steps, 9 runs (64 to 85 atoms): 420 to 6,989 s each on 16 vCPUs (AMD EPYC, Intel Xeon).", "r²SCAN+rVV10 single point in our DFT code, with a search for lower electronic states, 13 runs (64 to 85 atoms): 463 to 1,225 s each on 16 vCPUs (AMD EPYC, AMD EPYC 9755, Intel Xeon, Intel Xeon 6975P-C, Intel Xeon Platinum 8488C).", "r²SCAN+rVV10 relaxation of a molecule in our DFT code, with the learned potential PET-MAD choosing the steps (21 atoms): 68 s on 16 vCPUs (AMD EPYC).", "r²SCAN+rVV10 single point of a molecule in our DFT code, with a search for lower electronic states (21 atoms): 27 s on 16 vCPUs (AMD EPYC).", "r²SCAN+rVV10 search for saddles and their ends in our DFT code, with the learned potential PET-OMat choosing the steps (85 atoms): 19,187 s on 16 vCPUs (Intel Xeon).", "search for the lowest product with the learned potential PET-OMat and D3(BJ) (85 atoms): 407 s on 16 vCPUs (AMD EPYC).", "rev-vdW-DF2 single point in our DFT code, with a search for lower electronic states, 2 runs (64 to 85 atoms): 199 to 487 s each on 16 vCPUs (AMD EPYC, Intel Xeon).", "RPBE single point in our DFT code, with a search for lower electronic states, 2 runs (64 to 85 atoms): 207 to 301 s each on 16 vCPUs (AMD EPYC).", "rev-vdW-DF2 single point of a molecule in our DFT code, with a search for lower electronic states (21 atoms): 26 s on 16 vCPUs (AMD EPYC).", "RPBE single point of a molecule in our DFT code, with a search for lower electronic states (21 atoms): 19 s on 16 vCPUs (AMD EPYC).", "rev-vdW-DF2 single points on 4 structures in our DFT code, with a search for lower electronic states (85 atoms): 2,041 s on 16 vCPUs (Intel Xeon).", "RPBE single points on 4 structures in our DFT code, with a search for lower electronic states (85 atoms): 662 s on 16 vCPUs (AMD EPYC).", "r²SCAN+rVV10 force constants by finite differences in our DFT code, 6 runs (21 to 85 atoms): 427 to 10,871 s each on 16 vCPUs (AMD EPYC, Intel Xeon, Intel Xeon 6975P-C)."]}